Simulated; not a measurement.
{"formula": "InCrZrS3", "space_group": "Cmcm", "property": "plasma frequency and Fermi velocity", "method": {"name": "r²SCAN", "program": "The DFT code and BoltzTraP2 26.3.1", "known_error": "In our tests on 28 metals, its plasma frequencies missed the measured ones by 13% in the median and were mostly too high, most of all in the magnets Fe and FeSn, at 1.7 and 2.6 times the measured."}, "notes": ["BoltzTraP2 interpolated the bands from 344 irreducible k-points. The sums over the Fermi surface are at 300 K, without spin–orbit coupling, averaged over magnetic domains. The plasma frequency is Drude's, unscreened. All electrons are taken to have one mean free path λ, which isn't calculated. Correlations that make electrons heavier are left out.", "These are the figures of the magnetic order that is given, and can change much with that order.", "The remaining notes are on the crystal's structure and ground state.", "A non-collinear magnetic order, of which none was calculated, may be lower.", "Without a U, r²SCAN can turn an insulating sulfide or selenide with moments into a metal, as r²SCAN did GaV₄S₈ in our tests, though most such metals had no gap in HSE06 either.", "r²SCAN can give a metal moments that are too large, or that the real one lacks, and can choose the wrong order."], "caution": "Some of these results are doubtful; see the notes after them.", "values": {"plasma_frequency_eV": 1.23, "rms_fermi_velocity_1e5_m_per_s": 2.19, "resistivity_times_mean_free_path_1e-16_ohm_m2": 79.4, "lowest_plasma_frequency_eV": 0.84, "highest_plasma_frequency_eV": 1.46, "resistivity_times_mean_free_path_along_best_axis_1e-16_ohm_m2": 59.1, "resistivity_times_mean_free_path_along_worst_axis_1e-16_ohm_m2": 174}, "structure": {"cell": {"a": 3.649, "b": 13.657, "c": 10.168}, "sites": [["In", "4c", 0, 0.2729, 0.25], ["Cr", "4c", 0, 0.5979, 0.25], ["Zr", "4a", 0, 0, 0], ["S", "4c", 0, 0.9723, 0.25], ["S", "8f", 0, 0.3681, 0.519]], "relaxed_in": "r²SCAN", "starting_structure": "a calculated one from the Open Quantum Materials Database"}, "ground_state": {"method": "r²SCAN", "program": "dft", "energy_above_hull_meV_per_atom": 73, "magnetic_order": "antiferromagnetic"}, "notes_on_the_results": {"notes": ["The plasma frequency is 1.46 eV along a, 1.31 along c and 0.84 along b, with a root mean square of 1.23. On their own k-mesh, these sums have 0.26 states per eV and atom at the Fermi level.", "The resistivity times λ is 59.1 × 10⁻¹⁶ Ω m² along a, 66.2 along c and 174 along b, with a harmonic mean of 79.4.", "In this method it has few carriers, whose number rests on a slight overlap of the bands, so these figures are only rough.", "The remaining notes are on the crystal's structure and ground state.", "In its magnetic order, a distortion shifts atoms by up to 0.02 Å, which is averaged out in the structure that is given."]}, "run_times": {"this_property": ["r²SCAN single point with band energies, 5 runs (24 atoms, 192 k-points, spin-polarised): from 71 s (bands at 50 k-points) to 3.4 min (bands at 138 k-points) on 16 vCPUs, summing to 14 min.", "BoltzTraP2, band interpolation and Boltzmann transport, 3 runs (24 atoms, 16 bands): from 4 s (50 irreducible k-points) to 10 s (344 irreducible k-points) on 4 vCPUs (Intel Xeon), summing to 18 s.", "Together these used 3.6 vCPU-hours."]}}